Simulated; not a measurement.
{"formula": "Cu2HgO4", "space_group": "I4_1/amd", "property": "effective masses", "method": {"name": "r²SCAN without spin–orbit coupling or phonons, as the bare bands' conductivity masses, averaged over each edge's carriers at 300 K", "program": "The DFT code and BoltzTraP2 26.3.1", "known_error": "We have no test on the edges of a gap that may lie between d levels, whose masses depend strongly on the functional."}, "notes": ["A carrier's mass is the harmonic mean over directions.", "The distance to the next band is the least at one k-point, among the states within 0.1 eV of the edge.", "Spin–orbit coupling on its heavy atoms can change the masses markedly.", "Values are capped at 50 mₑ. A heavier mass is only rough, and the interpolation's noise can make it far too light.", "Coordinates of k are in the reciprocal axes of the conventional cell.", "The remaining notes are on the crystal's structure and ground state.", "r²SCAN binds monovalent Cu in oxides too weakly against divalent Cu and the metal, by about 0.1 eV for each Cu atom in our test against measurement. So it makes Cu₂O unstable against CuO and Cu, though the real one is stable.", "In our tests on oxides and fluorides of Cu or Ag that is beyond divalent, the gap in r²SCAN was typically 45 to 65% narrower than HSE06's, which may itself be too wide."], "caution": "Some of these results are doubtful; see the notes after them.", "structure": {"origin_choice": 2, "cell": {"a": 5.452, "c": 11.724}, "sites": [["Cu", "8c", 0, 0, 0], ["Hg", "4b", 0, 0.25, 0.375], ["O", "16h", 0, 0.0283, 0.7651]], "relaxed_in": "r²SCAN", "starting_structure": "a guess, made by putting other elements into another crystal's structure, and relaxing or resizing it with learned potentials"}, "values": {"electron_mass_mₑ": 1.6, "electron_masses_by_direction_mₑ": {"in the ab plane": 1.1, "along c": "over 50"}, "electron_density_of_states_mass_mₑ": 6.1, "effective_density_of_conduction_states_at_300_K_per_cm3": 3.8e+20, "conduction_bottom_at": "near k = (0.47, 0.47, 0)", "distance_to_the_next_conduction_band_eV": 0.0, "hole_mass_mₑ": 2.2, "hole_masses_by_direction_mₑ": {"in the ab plane": 2.4, "along c": 1.9}, "hole_density_of_states_mass_mₑ": 3.3, "effective_density_of_valence_states_at_300_K_per_cm3": 1.5e+20, "valence_top_at": "Γ", "distance_to_the_next_valence_band_eV": 0.0}, "ground_state": {"method": "r²SCAN", "program": "dft", "energy_above_hull_meV_per_atom": 40, "magnetic_order": "none"}, "notes_on_the_results": {"notes": ["Electrons, whose edge lies at a point near k = (0.47, 0.47, 0): 1.10 mₑ in the ab plane and 54 along c, with a harmonic mean of 1.63. Their density-of-states mass, with all bands and valleys, is 6.12 mₑ. At the edge's own wavevector, the next band lies 0.02 eV higher. Among the states within 0.1 eV of the edge, that vertical distance falls to zero.", "Two bands meet at the valence top.", "The gap of these bands, 0.68 eV, is well under HSE06's with spin–orbit coupling, 2.09, but HSE06 can overstate the gaps of such compounds, so either may be the nearer.", "The remaining notes are on the crystal's structure and ground state.", "Another structure of this formula, one built by analogy with a form of Cu₂CdO₄, in space group I4_1/a, lies 40 meV per atom below the crystal."]}, "run_times": {"this_property": ["r²SCAN single point with band energies, 2 runs (14 atoms, 147 k-points): 7 s (bands at 1 k-point) and 11 s (bands at 38 k-points) on 4 vCPUs (AMD EPYC).", "r²SCAN single point with band energies, 5 runs (14 atoms, 147 k-points): from 7 s (bands at 91 k-points) to 13 s (bands at 320 k-points) on 16 vCPUs (AMD EPYC), summing to 55 s.", "BoltzTraP2, band interpolation and Boltzmann transport (14 atoms, 8 bands, 558 irreducible k-points): 16 s on 4 vCPUs (Intel Xeon).", "Together these used 17 vCPU-minutes."]}}